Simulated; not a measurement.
{"formula": "SrCuO2", "space_group": "P4/mmm", "property": "core-level shift in X-ray photoemission", "of": {"line": "Sr 3d", "reference": "strontium, in space group 225"}, "method": {"name": "r²SCAN without spin–orbit coupling, with a core electron lifted to the Fermi level on one atom in a supercell of 64 atoms, and the valence electrons relaxed (ΔSCF). Our own script subtracts the reference crystal's result", "program": "VASP 6.6.1", "known_error": "Our only tests on magnets were ten lines of Fe, Co, Ni, NiO, Co₃Sn₂S₂, CuBi₂O₄ and VN (to which r²SCAN gives moments), of which divalent Cu's lay 1.5 eV below the measured one, and the others from 0.7 below to 0.4 above, while in ionic oxides without moments most lines were about 1 eV too high."}, "notes": ["A positive shift is a higher binding energy than the reference's. The initial-state part is from the level's depth in the ground state, and the screening part is positive where the hole is screened less well than in the reference. Satellites, vibrations and surfaces are left out.", "The level's depth is from the crystal's own cell, and the screening part from two runs of the supercell with the same settings, with the hole and without. There the hole's atom is a species of its own, and the others may have softer PAW files.", "The reference was calculated at its measured structure.", "The remaining notes are on the crystal's structure and ground state.", "Without a U, r²SCAN can turn an insulating oxide or halide with moments into a metal.", "r²SCAN can give a metal moments that are too large, or that the real one lacks, and can choose the wrong order."], "caution": "Some of these results are doubtful; see the notes after them.", "structure": {"cell": {"a": 3.909, "c": 3.445}, "sites": [["Sr", "1a", 0, 0, 0], ["Cu", "1d", 0.5, 0.5, 0.5], ["O", "2e", 0, 0.5, 0.5]], "relaxed_in": "r²SCAN", "starting_structure": "a calculated one from the Open Quantum Materials Database"}, "values": {"binding_energy_from_the_fermi_level_eV": 131.26, "binding_energy_shift_eV": -2.94, "initial_state_part_eV": -4.13, "screening_part_eV": 1.19, "counted_from": "the Fermi level", "reference_counted_from": "the Fermi level"}, "ground_state": {"method": "r²SCAN", "program": "our DFT code", "energy_above_hull_meV_per_atom": 9, "magnetic_order": "antiferromagnetic"}, "notes_on_the_results": {"notes": ["The spins were started in the crystal's antiferromagnetic order. The reference, strontium, is calculated with no moments allowed, so any shift includes what the moments themselves do.", "A magnetic oxide or halide that has no gap here may be a false metal, whose orbitals can rearrange throughout the supercell once the hole lowers the symmetry, and so make the hole too cheap. A cell of 32 atoms gives the same cost within 0.1 eV, which shows no sign of such a rearrangement. It doesn't tell whether the real crystal has a gap.", "The remaining notes are on the crystal's structure and ground state.", "The crystal lies 9 meV per atom above another structure of this formula, one from the Materials Project in space group Cmcm."]}, "run_times": {"this_property": ["VASP, r²SCAN ground state with its core levels, 2 runs: 19 s (1 atom, 16×16×16 k-mesh) and 4.7 min (16 atoms, 512 k-points, spin-polarised) on 16 vCPUs (AMD EPYC).", "VASP, r²SCAN ΔSCF core-level binding energy from a ground state and a core-hole run, 3 runs: from 9.9 min (32 atoms, 72 k-points, spin-polarised) to 21 min (64 atoms, 36 k-points, spin-polarised) on 16 vCPUs (Intel Xeon), summing to 44 min.", "Together these used 13 vCPU-hours.", "Its runs, timed or not, include those on its reference."]}}